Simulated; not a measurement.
{"formula": "Sc2V4Ge3C3", "space_group": "C2/c", "property": "relaxed structure and formation energy", "method": {"name": "r²SCAN", "program": "dft", "known_error": "On alloys and other crystals with few anions or none in our tests, it missed measured formation enthalpies by 0.05 eV per atom and volumes by 1.5% on average. Its competing phases and elements may have used any of our builds. Put on one zero, their energies agreed within 0.13 meV per atom in nine of ten, but about one magnetic run in fifty ended in another state."}, "notes": ["A learned potential took the relaxation's first steps, and DFT finished it. No distortion of lower symmetry was looked for, except any that an order of spins or orbitals brings, so the crystal may be unstable against one.", "The hull is built from a list of measured and predicted phases of these elements, in the same method. Most of those were relaxed by a learned potential and then loosely by DFT, which in a few left the potential's cell as it was.", "In our tests the cohesive energies of 22 transition metals missed by 0.4 eV per atom on average, and a compound carries its elements' errors in proportion.", "The states at the Fermi level are averaged over about 0.1 eV.", "A label such as V1 counts that element's sites, in the structure's order.", "The formation energy is relative to hcp Sc (ferromagnetic in r²SCAN, unlike the real metal; the moments lower that metal by about 40 meV per Sc atom), bcc V, diamond Ge and graphite.", "Our list of phases has no other structure of this formula, so none was compared."], "structure": {"cell": {"a": 9.235, "b": 5.322, "c": 13.099, "beta": 104.25}, "sites": [["Sc", "8f", 0.0409, 0.079, 0.8923], ["V", "8f", 0.1115, 0.4077, 0.0792], ["V", "8f", 0.2264, 0.4221, 0.4209], ["Ge", "4e", 0, 0.5049, 0.25], ["Ge", "8f", 0.2072, 0.12, 0.2531], ["C", "4c", 0.25, 0.25, 0], ["C", "8f", 0.0873, 0.2615, 0.4998]], "relaxed_in": "r²SCAN", "before_relaxation": {"source": "a calculated one from the Open Quantum Materials Database", "space_group": "C2/c", "cell": {"a": 9.238, "b": 5.329, "c": 13.18, "beta": 104.14}, "sites": [["Sc", "8f", 0.0417, 0.0794, 0.8934], ["V", "8f", 0.1115, 0.4083, 0.0794], ["V", "8f", 0.2262, 0.4219, 0.4206], ["Ge", "4e", 0, 0.5089, 0.25], ["Ge", "8f", 0.2056, 0.1195, 0.2531], ["C", "4c", 0.25, 0.25, 0], ["C", "8f", 0.0871, 0.2609, 0.4998]]}}, "values": {"formation_energy_eV_per_atom": -0.637, "energy_above_hull_meV_per_atom": 54, "cohesive_energy_eV_per_atom": 5.74, "band_gap_eV": 0.0, "states_at_fermi_level_per_eV_per_atom": 0.58, "unenhanced_sommerfeld_coefficient_mJ_per_K2_per_mol_of_atoms": 1.36, "density_g_per_cm3": 5.83, "volume_Å3_per_atom": 13.0, "magnetic_order": "none", "dimensions_of_bonding": 3, "is_polar": false, "nearest_neighbours_Å": {"V–C": 2.01, "Sc–C": 2.27, "V–Ge": 2.66}, "neighbours": {"Sc": "3 C (2 at 2.27 and 1 at 2.28 Å), 3 Ge (1 at 2.80 and 2 at 2.86 Å), 8 V at 2.95 to 3.14 Å and 1 Sc at 3.21 Å", "V1 and V2": "3 C at 2.01 to 2.03 Å, 3 Ge at 2.66 to 2.73 Å, 5 V at 2.71 to 3.12 Å and 4 Sc at 2.95 to 3.14 Å", "Ge1 and Ge2": "4 V at 2.66 to 2.73 Å, 4 Ge at 2.78 to 2.80 Å and 2 Sc at 2.80 to 2.86 Å", "C1 and C2": "4 V at 2.01 to 2.03 Å and 2 Sc at 2.27 to 2.28 Å [CV₄Sc₂ octahedron, angles 84 to 101°]"}, "lowest_mixture_of_other_formulas": [{"formula": "V6C5", "space_group": "P3_112", "share_of_atoms": 0.55, "formation_energy_eV_per_atom": -0.662, "structure_is_from": "the Materials Project"}, {"formula": "ScGe", "space_group": "Cmcm", "share_of_atoms": 0.289, "formation_energy_eV_per_atom": -0.895, "structure_is_from": "the Materials Project"}, {"formula": "Sc2V3Ge4", "space_group": "Pnma", "share_of_atoms": 0.1, "formation_energy_eV_per_atom": -0.68, "structure_is_from": "the Materials Project"}, {"formula": "Ge", "share_of_atoms": 0.061}], "energy_above_that_mixture_meV_per_atom": 54}, "notes_on_the_results": {"notes": ["Through its 3 C, Sc shares edges with 1 Sc and 2 V, and corners with 1 Sc (Sc–C–Sc 180°) and 8 V. Through its 3 C, each V shares edges with 1 Sc and 2 V, and corners with 4 Sc and 5 V (V–C–V 96 to 180°). That count leaves out Ge.", "No lower state came from starting with parallel or opposed spins. The first, coarse run had moments, which died in the relaxation."]}, "run_times": {"relaxation_and_ground_state": ["The learned potential PET-OMat, first guess at the structure, which DFT may not use (24 atoms): 10 s on 4 vCPUs (AMD EPYC).", "r²SCAN single point, 11 runs: from 17 s (24 atoms, 180 k-points, light settings) to 2.5 min (48 atoms, 90 k-points, spin-polarised, light settings) on 16 vCPUs, summing to 9.2 min.", "r²SCAN relaxation, 2 runs (24 atoms, 144 k-points, spin-polarised, 7 steps): 94 to 98 s each on 16 vCPUs (Intel Xeon).", "r²SCAN single point with band energies (24 atoms, 180 k-points, bands at 234 k-points): 29 s on 16 vCPUs (AMD EPYC).", "Together these used 3.4 vCPU-hours."]}}